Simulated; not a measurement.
{"material": "amorphous Ta₉₁W₉ oxide", "family": "optical oxide films and glasses", "design": {"base": "Ta", "second": "W", "second_percent": 9, "third": null, "third_percent": 0, "fourth": null, "fourth_percent": 0}, "nominal_atomic_percent": {"O": 71.79, "Ta": 25.67, "W": 2.54}, "method": "One cell of this glass, which learned potentials quenched from the melt and DFT then relaxed. One cell's values scatter about the glass's. Springs kept the hot anions from pairing. So fast a quench leaves more disorder than a real glass has, and the composition may really crystallise or unmix. VASP then calculated the cells in r²SCAN+rVV10 at one k-point, without spin. A cell counts as relaxed if no force is over 0.15 eV/Å. A learned potential proposes how the ions follow a strain or a field, and directions in which it slides are pinned. That can leave one cell's modulus a fifth too high. The moduli are Voigt's averages, an upper bound. Neighbours are counted within 1.32 times the cation's usual distance to its three nearest anions, and their means are over the cations. The mean bond length averages each kind of bond's median. The formation energy is from the elements' crystals and molecules, whose runs had their own cutoff and k-meshes, with no correction. The electrons' responses are plain r²SCAN's. The spectrum is of independent electrons on a finer mesh, with the empty bands raised by HSE06's shift. Tauc's line is fitted where α is 30,000 to 200,000 per cm, and no gap is given where it ends well below the cells' lowest transitions. The index is at 633 nm, from ε∞ in a finite field, with that spectrum's dispersion.", "check_against_measurements": {"summary": "Against measurements on dense films and bulk glasses of oxides and oxynitrides, this method's mean error, and its root-mean-square error in a change, were: density 1% low and 5% (45 cases); Young's modulus 18% low and 21% (29 cases); index 1% high and 3% (34 cases); dielectric constant κ 3% low and 37% (76 cases); Tauc gap 13% low and 23% (31 cases, and 1 with no value). Over amorphous materials of all sorts, they were 1% high and 2% for 50 bond lengths, and 1% high and 13% for 53 coordination numbers. No formation energy or thermal conductivity was compared.", "properties": {"density": {"bar": "met", "least_change_taken_as_resolved": "12%"}, "Young's modulus": {"bar": "missed, with an error in a change of 21% (23% among films), against a bar of 11% and 64% for predicting no change", "least_change_taken_as_resolved": "26%"}, "refractive index": {"bar": "missed, with an error in a change of 4.1% among films, against a bar of 3.5% and 19% for predicting no change", "least_change_taken_as_resolved": "7%"}, "dielectric constant κ": {"bar": "missed, with an error in a change of 37% (45% among films), against a bar of 15% and 90% for predicting no change", "least_change_taken_as_resolved": "57%"}, "Tauc gap": {"bar": "missed, with an error in a change of 23%, against a bar of 9% and 39% for predicting no change", "least_change_taken_as_resolved": "26%"}, "mean bond length": {"bar": "missed, with an error in a change of 2.7% among films, against a bar of 2% and 22% for predicting no change", "least_change_taken_as_resolved": "4%"}, "mean coordination number": {"bar": "missed, with an error in a change of 13% (15% among films), against a bar of 10% and 69% for predicting no change", "least_change_taken_as_resolved": "17%"}}}, "atoms_in_the_cell": {"O": 71, "Ta": 26, "W": 2}, "density_g_per_cm3": 7.633, "youngs_modulus_gpa": 99.684, "mean_coordination": 5.643, "mean_bond_length_angstrom": 1.95, "formation_energy_ev_per_atom": -2.977, "bulk_modulus_gpa": 70.519, "shear_modulus_gpa": 39.419, "failures": [], "structure_from_the_learned_potential": {"cubic_cell_side_angstrom": 11.171, "positions_angstrom": {"O": [[8.916, 1.813, 7.337], [4.245, 8.029, 3.613], [9.565, 8.038, 0.495], [9.52, 7.856, 8.509], [11.114, 10.174, 5.232], [10.897, 3.194, 2.935], [4.558, 9.177, 9.163], [2.323, 6.529, 0.604], [1.951, 0.493, 7.531], [8.832, 6.387, 6.665], [1.656, 8.459, 2.764], [9.426, 5.536, 3.747], [3.211, 10.907, 1.755], [2.287, 4.611, 8.401], [2.428, 3.043, 6.175], [4.739, 8.258, 6.493], [7.987, 1.691, 9.777], [0.116, 5.016, 7.053], [8.804, 4.118, 8.403], [2.488, 6.789, 6.688], [5.985, 4.028, 1.22], [6.491, 1.654, 0.926], [0.215, 0.763, 10.031], [0.066, 10.672, 2.678], [1.474, 3.833, 10.938], [6.288, 10.899, 7.685], [0.037, 5.487, 1.836], [9.364, 0.943, 1.012], [2.078, 1.075, 4.033], [6.768, 1.273, 4.12], [5.774, 10.821, 10.627], [0.962, 1.603, 1.311], [1.973, 9.142, 7.928], [8.019, 10.152, 9.975], [0.175, 9.084, 9.918], [2.66, 5.977, 3.138], [7.023, 8.072, 3.344], [11.087, 7.428, 4.948], [6.455, 2.528, 6.585], [8.964, 6.096, 10.034], [5.875, 10.009, 4.928], [8.037, 5.631, 1.511], [6.905, 7.747, 0.528], [10.541, 10.694, 7.71], [8.138, 10.946, 5.932], [2.489, 3.428, 2.329], [8.281, 3.057, 2.573], [4.318, 0.874, 5.89], [3.923, 4.409, 10.71], [11.146, 3.046, 8.943], [6.69, 4.87, 7.633], [2.501, 10.65, 10.092], [0.93, 4.887, 4.827], [9.722, 1.032, 4.197], [9.909, 3.518, 0.391], [6.933, 7.864, 8.504], [4.882, 6.395, 1.498], [6.386, 5.64, 10.115], [0.508, 6.337, 9.915], [9.655, 8.565, 3.017], [3.365, 6.788, 9.259], [4.118, 4.793, 6.132], [5.787, 2.792, 9.364], [4.559, 1.994, 2.757], [9.426, 3.967, 5.729], [6.263, 6.357, 5.33], [3.912, 8.743, 0.71], [3.785, 1.591, 0.203], [0.062, 1.822, 6.249], [7.679, 10.244, 1.555], [6.092, 3.923, 4.114]], "Ta": [[2.787, 1.501, 2.304], [7.435, 2.825, 8.255], [6.43, 2.58, 2.826], [2.336, 5.443, 10.206], [3.149, 7.481, 2.013], [7.756, 0.472, 0.033], [2.496, 1.269, 5.939], [2.12, 4.984, 6.613], [10.321, 3.216, 7.223], [3.435, 8.072, 7.892], [1.308, 4.702, 2.962], [0.148, 2.574, 10.757], [0.878, 10.611, 8.865], [5.635, 8.116, 4.748], [6.413, 9.65, 9.03], [9.933, 0.303, 6.045], [9.51, 4.459, 2.112], [10.165, 5.779, 5.46], [5.885, 4.613, 5.88], [6.3, 0.437, 5.777], [10.508, 1.189, 2.516], [8.117, 8.522, 1.861], [0.114, 8.963, 3.775], [8.032, 6.284, 8.429], [5.019, 2.956, 11.041], [3.905, 10.481, 0.028]], "W": [[10.343, 7.556, 10.073], [6.407, 5.964, 0.665]]}}, "structure_relaxed_by_dft": {"cubic_cell_side_angstrom": 11.054, "positions_angstrom": {"O": [[8.845, 1.785, 7.184], [4.087, 7.72, 3.693], [9.571, 7.835, 0.562], [9.432, 7.496, 8.353], [10.965, 10.073, 5.231], [10.787, 3.166, 2.824], [4.519, 9.211, 9.161], [2.2, 6.648, 0.488], [1.933, 0.591, 7.752], [8.544, 6.273, 6.509], [1.64, 8.303, 2.778], [9.285, 5.547, 3.757], [3.661, 10.985, 1.729], [2.271, 4.546, 8.383], [2.259, 3.026, 6.16], [4.747, 8.19, 6.528], [8.028, 1.671, 9.596], [0.096, 4.998, 7.029], [8.749, 4.084, 8.279], [2.467, 6.772, 6.675], [6.241, 4.075, 0.933], [6.55, 1.604, 0.828], [0.23, 0.74, 10.082], [0.001, 10.542, 2.69], [1.399, 3.754, 0.051], [6.208, 10.963, 7.616], [0.031, 5.47, 1.899], [9.442, 1.16, 0.894], [2.194, 0.63, 4.17], [6.346, 1.279, 3.887], [5.962, 10.593, 10.564], [1.127, 1.5, 1.5], [1.972, 9.137, 7.803], [8.125, 10.051, 9.679], [0.111, 8.819, 9.758], [2.79, 5.634, 2.754], [6.852, 8.119, 3.283], [10.967, 7.418, 5.057], [6.418, 2.522, 6.372], [8.622, 6.032, 10.064], [5.574, 9.957, 4.863], [7.945, 5.905, 1.612], [6.85, 7.794, 0.37], [10.371, 10.559, 7.724], [7.939, 10.801, 5.79], [2.428, 3.085, 3.313], [8.198, 3.107, 2.591], [4.207, 0.96, 6.004], [3.835, 4.285, 10.697], [11.038, 3.018, 8.929], [6.602, 4.751, 7.483], [2.304, 10.197, 10.254], [0.973, 5.049, 4.799], [9.513, 1.048, 4.196], [9.677, 3.718, 0.319], [6.857, 7.858, 8.267], [4.871, 6.33, 1.291], [6.147, 5.789, 9.737], [0.395, 6.009, 9.836], [9.538, 8.349, 3.068], [3.315, 6.725, 9.224], [4.024, 4.727, 6.036], [5.844, 2.875, 9.295], [4.423, 2.432, 1.919], [9.457, 3.871, 5.599], [6.194, 6.284, 5.244], [4.027, 8.683, 0.888], [3.914, 1.277, 10.568], [0.108, 1.689, 6.196], [7.957, 10.129, 1.458], [5.868, 3.932, 3.913]], "Ta": [[2.723, 1.373, 2.493], [7.352, 2.804, 8.116], [6.366, 2.652, 2.611], [2.305, 5.327, 10.17], [3.118, 7.398, 1.955], [7.823, 0.42, 11.005], [2.35, 1.227, 6.055], [2.096, 4.969, 6.584], [10.269, 3.17, 7.126], [3.413, 8.026, 7.876], [1.315, 4.561, 3.034], [0.004, 2.58, 10.714], [0.838, 10.453, 8.902], [5.534, 8.028, 4.707], [6.438, 9.622, 8.875], [9.745, 0.237, 6.057], [9.358, 4.609, 2.039], [10.001, 5.802, 5.461], [5.785, 4.525, 5.721], [6.119, 0.484, 5.658], [10.359, 1.217, 2.576], [8.064, 8.327, 1.817], [0.1, 8.86, 3.769], [7.806, 6.198, 8.347], [4.926, 2.779, 10.948], [3.969, 10.326, 10.973]], "W": [[10.2, 7.296, 9.984], [6.369, 5.959, 0.444]]}}, "run_times": ["melt and quench on the learned potential PET-MAD-S 1.6 (with VASP's single points, to correct its pressure), 6 runs (99 to 103 atoms): 4,504 to 9,503 s each on 4 vCPUs (AMD EPYC, Intel Xeon).", "r²SCAN+rVV10 relaxation in VASP, 6 runs (99 to 103 atoms): 694 to 1,846 s each on 16 vCPUs (AMD EPYC).", "r²SCAN response to a field in VASP, 4 runs (99 to 103 atoms): 3,461 to 5,263 s each on 16 vCPUs (AMD EPYC).", "r²SCAN+rVV10 force constants in VASP, 4 runs (99 to 103 atoms): 718 to 1,386 s each on 16 vCPUs (AMD EPYC).", "r²SCAN+rVV10 elastic constants in VASP, 6 runs (99 to 103 atoms): 1,139 to 4,936 s each on 16 vCPUs (AMD EPYC, Intel Xeon).", "HSE06 levels in VASP, 4 runs (99 to 103 atoms): 262 to 632 s each on 16 vCPUs (AMD EPYC, Intel Xeon).", "r²SCAN optical spectrum in VASP, 4 runs (99 to 103 atoms): 695 to 1,998 s each on 16 vCPUs (AMD EPYC).", "r²SCAN response to a field in VASP (again, by damped steps, as the Born charges had missed their sum rule), 2 runs (99 to 103 atoms): 3,632 to 6,047 s each on 16 vCPUs (AMD EPYC, Intel Xeon)."]}